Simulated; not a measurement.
{"material": "amorphous SiO₂/largely crystalline HfO₂ with an oxide layer of 75% Sn and 25% Sr", "family": "dipole layers between amorphous silica and largely crystalline hafnia", "design": {"dopant": "Sr", "codopant": "Sn", "share": 75}, "added_cations_1e14_per_cm2": {"Sn": 5.44, "Sr": 1.81}, "method": "Learned potentials made this structure. NEP89 quenched the two films, and PET-MAD relaxed them, and then, with every mass set to 25 u, melted the middle of the stack at 5000 K, held it at 3200 K for 4.5 ps, cooled it to 1400 K in 9 ps and then to 100 K, and relaxed it. r²SCAN at 500 eV (PAW, Γ point, dipole correction) then relaxed it for up to 12 steps, towards 0.12 eV/Å. Atoms tagged 0 stayed where the potentials put them, and those tagged 2 moved as one body. The undoped stacks' and crystalline oxides' values were calculated beforehand in the DFT code, with the same PAW files. A threshold shift is the vacuum step of a blank, which is the same stack with a layer of HfO₂, less this stack's.", "check_against_measurements": "This method missed its check: for six elements, differences between mean shifts were 0.32 V off, where 0.25 was allowed and predicting no change gives 0.44. That supports a large change's direction, and not its size. The other quantities are unchecked. No measured shift was compared for Sn. Measured with Sr alone, in other stacks: the most negative of five caps of unknown dose (Kirsch et al., Applied Physics Letters, 2008), whose shifts were 0.25 to 0.6 V in size (Sivasubramani et al., VLSI Symposium 2007).", "limits": "There is no silicon channel, gate metal or fixed charge, and the layer was put at the interface by hand. The potentials have no explicit long-range electrostatics. PET-MAD's energies favour large dipoles more than r²SCAN's do, so it probably exaggerates differences between layers. The slab's free faces can set its gap. The melt's height is fixed by an assumed volume for each oxide, which the added thickness mostly repeats.", "note": "This is one small glass. Its step scatters from glass to glass by 0.6 to 1.2 V, depending on the layer, so only the mean of many is a prediction. A state's shares are as the DFT code divides it among the atoms, and another division would give other shares.", "zero_of_the_shifts": "The blank only adds HfO₂ to HfO₂, which should shift nothing, yet its vacuum step lies 0.26 ± 0.05 V from that of the stack with no layer, for an unknown cause. So the zero of these shifts is unsure by about that much, and those from the blank were mostly more negative than the measured ones.", "threshold_shift_of_all_cells_V": {"mean": -0.288, "standard_error": 0.073, "cells": 123, "mean_from_the_stack_with_no_layer": -0.022}, "r2SCAN": {"vacuum_step_hafnia_less_silica_eV": -0.308, "slab_gap_eV": 2.983, "highest_filled_state_shares": {"O": 0.95, "Si": 0.0, "Hf": 0.04, "Sn": 0.0, "Sr": 0.0}, "lowest_empty_state_shares": {"O": 0.6, "Si": 0.03, "Hf": 0.04, "Sn": 0.33, "Sr": 0.01}, "threshold_shift_V": -0.608, "largest_force_left_eV_per_angstrom": 0.076, "dopants": {"Sn": {"effective_coordination_number": 4.96, "oxygen_bond_angstrom": 2.019, "share_of_its_oxygens_on_Si": 0.3, "share_of_its_oxygens_on_Hf": 0.52}, "Sr": {"effective_coordination_number": 5.99, "oxygen_bond_angstrom": 2.567, "share_of_its_oxygens_on_Si": 0.42, "share_of_its_oxygens_on_Hf": 0.67}}, "Si_O_Si_bridges": 43, "oxygens_on_one_Si": 10, "O_O_bonds": 0}, "structure_from_the_learned_potentials": {"cell_angstrom": [10.5, 10.5, 30.0], "elements": "O O O O O O O O O O Si O O Si O Si O Si Si Si O O Si O Si Si O O O O O O O O O Si Si Si Si O O O O Si Si Si Si O O O O O O Si O Si Si Si O Si Si O O O Si O O O O O O O O O Hf O O Hf O O O O Hf Hf O Hf Hf O O O O O O O Hf Hf Hf O O O Hf O O O O Hf O O O O O Hf Hf O O O O Hf O O O Hf Hf O O Hf Hf O O O Hf O Hf O O Hf Hf O Hf O Hf O O O Sn O O O Sn O Sn O O O Sr O Sn Sn O O O O O Sn O Sr", "tags": "1111110101100110011011001100011111101000000011001010110101000101010000002122121222221111211211111221122111122212122222112121221122222111112122111111111111111111111111", "positions_angstrom": [[1.82, 5.319, 11.954], [3.534, 6.505, 13.482], [9.506, 10.072, 11.357], [1.33, 0.406, 10.311], [9.668, 5.748, 11.533], [0.195, 3.977, 13.365], [4.453, 9.65, 7.186], [0.518, 6.525, 16.766], [8.537, 1.467, 6.738], [7.966, 7.555, 10.412], [3.414, 5.366, 12.326], [7.376, 3.233, 5.425], [0.946, 4.693, 7.426], [4.577, 3.009, 14.113], [6.277, 10.206, 10.796], [6.876, 3.673, 9.348], [5.668, 2.308, 6.95], [7.034, 1.315, 14.586], [1.246, 2.011, 10.619], [7.638, 4.477, 6.466], [7.493, 4.817, 10.339], [6.919, 2.139, 9.905], [7.037, 1.801, 6.21], [3.736, 7.984, 9.245], [0.646, 2.526, 12.836], [10.357, 10.262, 9.981], [4.227, 7.091, 6.838], [0.634, 2.072, 7.018], [2.06, 8.692, 7.32], [7.569, 8.929, 12.601], [4.151, 4.017, 12.854], [4.058, 5.793, 10.878], [8.251, 0.844, 13.541], [10.32, 2.294, 11.403], [6.588, 5.114, 17.345], [10.15, 5.696, 7.45], [6.892, 8.655, 11.142], [1.544, 3.213, 7.756], [5.978, 0.838, 9.597], [6.539, 0.26, 5.833], [0.088, 8.867, 9.152], [5.784, 6.479, 8.815], [7.687, 3.846, 7.964], [4.573, 2.698, 8.076], [3.696, 7.227, 14.931], [4.76, 6.959, 10.021], [0.469, 8.68, 7.57], [9.09, 5.178, 6.325], [5.535, 7.796, 11.17], [5.279, 3.87, 8.99], [3.965, 6.283, 16.182], [10.352, 9.984, 6.794], [2.103, 2.32, 11.992], [8.816, 9.957, 12.852], [9.738, 0.863, 8.925], [0.339, 5.43, 12.622], [5.798, 6.813, 7.208], [8.638, 6.018, 10.303], [4.536, 1.378, 9.031], [9.944, 0.983, 7.324], [3.575, 8.362, 7.656], [4.873, 8.364, 14.669], [6.461, 5.6, 6.379], [0.576, 1.385, 13.948], [6.073, 9.755, 7.049], [6.644, 10.455, 15.421], [9.519, 5.755, 8.943], [6.605, 8.215, 6.897], [3.15, 3.108, 7.415], [6.627, 10.364, 8.465], [1.504, 2.949, 9.343], [10.481, 7.232, 7.053], [4.606, 1.431, 22.758], [7.987, 7.266, 15.26], [1.104, 8.152, 24.148], [1.101, 9.406, 22.564], [7.524, 2.424, 15.639], [6.352, 5.567, 23.047], [2.777, 0.039, 20.918], [1.106, 6.68, 22.76], [6.352, 4.193, 24.518], [8.1, 9.408, 22.565], [9.853, 5.569, 23.048], [4.605, 2.9, 24.149], [5.967, 8.033, 17.488], [2.784, 6.731, 19.443], [1.168, 3.774, 20.447], [9.891, 0.072, 20.865], [8.103, 6.683, 22.757], [2.873, 8.009, 20.889], [1.203, 5.339, 19.055], [1.106, 4.154, 22.568], [7.98, 2.594, 18.666], [3.366, 8.462, 18.411], [4.624, 3.969, 20.344], [1.078, 9.334, 20.499], [6.37, 1.335, 19.302], [2.855, 1.753, 24.575], [2.853, 4.194, 24.526], [2.914, 5.29, 20.946], [8.189, 3.913, 20.41], [9.849, 1.754, 24.575], [2.855, 7.004, 24.575], [6.531, 5.323, 20.544], [10.28, 8.969, 16.478], [10.462, 0.32, 15.54], [9.762, 4.15, 16.08], [6.353, 9.444, 24.523], [8.104, 1.436, 22.749], [4.604, 6.682, 22.756], [9.818, 8.066, 20.803], [9.851, 0.318, 23.048], [1.737, 8.778, 17.177], [6.352, 7.002, 24.574], [9.853, 7.004, 24.574], [4.609, 9.407, 22.563], [4.6, 4.155, 22.566], [2.853, 0.318, 23.048], [2.712, 3.895, 17.024], [0.954, 10.425, 18.752], [1.102, 1.431, 22.764], [4.429, 9.419, 20.336], [4.605, 8.152, 24.147], [1.02, 7.83, 18.975], [2.854, 9.445, 24.516], [8.103, 2.902, 24.144], [9.907, 6.604, 19.395], [5.042, 3.038, 18.466], [8.103, 4.16, 22.562], [6.358, 1.751, 24.572], [8.102, 8.152, 24.149], [9.852, 4.196, 24.519], [6.356, 0.315, 23.047], [6.341, 2.773, 20.723], [3.384, 2.124, 14.661], [9.847, 1.255, 19.01], [8.008, 9.112, 20.438], [4.773, 0.269, 18.864], [1.103, 2.904, 24.152], [6.066, 8.098, 20.266], [2.854, 5.566, 23.052], [9.848, 9.445, 24.52], [9.851, 2.704, 20.608], [6.309, 0.038, 20.937], [0.858, 4.499, 17.156], [0.698, 2.873, 18.538], [8.82, 4.955, 18.698], [9.676, 1.265, 16.984], [6.415, 6.638, 18.846], [5.267, 3.928, 15.243], [6.544, 8.508, 15.728], [8.216, 7.578, 18.964], [4.477, 5.64, 18.876], [2.927, 2.857, 20.281], [2.872, 1.603, 18.056], [1.844, 0.08, 16.203], [4.616, 4.557, 16.966], [8.08, 3.767, 16.998], [5.782, 1.892, 13.689], [0.303, 6.581, 13.735], [9.796, 9.353, 14.013], [2.407, 8.169, 15.32], [8.036, 0.072, 19.041], [9.934, 7.43, 15.235], [9.842, 5.296, 20.955], [3.238, 10.467, 14.052]]}, "structure_after_r2SCAN": {"cell_angstrom": [10.5, 10.5, 30.0], "elements": "O O O O O O O O O O Si O O Si O Si O Si Si Si O O Si O Si Si O O O O O O O O O Si Si Si Si O O O O Si Si Si Si O O O O O O Si O Si Si Si O Si Si O O O Si O O O O O O O O O Hf O O Hf O O O O Hf Hf O Hf Hf O O O O O O O Hf Hf Hf O O O Hf O O O O Hf O O O O O Hf Hf O O O O Hf O O O Hf Hf O O Hf Hf O O O Hf O Hf O O Hf Hf O Hf O Hf O O O Sn O O O Sn O Sn O O O Sr O Sn Sn O O O O O Sn O Sr", "tags": "1111110101100110011011001100011111101000000011001010110101000101010000002122121222221111211211111221122111122212122222112121221122222111112122111111111111111111111111", "positions_angstrom": [[1.691, 5.555, 11.8], [3.427, 6.738, 13.279], [9.402, 10.114, 11.26], [1.28, 0.423, 10.369], [9.546, 5.905, 11.525], [0.166, 4.183, 13.264], [4.453, 9.65, 7.186], [0.238, 6.801, 16.648], [8.537, 1.467, 6.738], [7.902, 7.616, 10.326], [3.268, 5.523, 12.22], [7.376, 3.233, 5.425], [0.946, 4.693, 7.426], [4.524, 3.238, 14.023], [6.19, 10.202, 10.777], [6.876, 3.673, 9.348], [5.668, 2.308, 6.95], [6.953, 1.605, 14.309], [1.188, 2.038, 10.605], [7.638, 4.477, 6.466], [7.467, 4.845, 10.318], [6.929, 2.135, 9.896], [7.037, 1.801, 6.21], [3.736, 7.984, 9.245], [0.536, 2.731, 12.73], [10.336, 10.258, 9.961], [4.227, 7.091, 6.838], [0.634, 2.072, 7.018], [2.06, 8.692, 7.32], [7.493, 9.001, 12.558], [3.865, 4.147, 12.805], [3.994, 5.782, 10.781], [8.115, 1.057, 13.232], [10.251, 2.446, 11.299], [6.534, 5.51, 17.018], [10.15, 5.696, 7.45], [6.828, 8.666, 11.113], [1.544, 3.213, 7.756], [5.978, 0.838, 9.597], [6.539, 0.26, 5.833], [0.088, 8.867, 9.152], [5.784, 6.479, 8.815], [7.687, 3.846, 7.964], [4.573, 2.698, 8.076], [3.587, 7.58, 14.658], [4.748, 6.952, 10.0], [0.469, 8.68, 7.57], [9.09, 5.178, 6.325], [5.506, 7.764, 11.174], [5.279, 3.87, 8.99], [3.944, 6.714, 15.941], [10.352, 9.984, 6.794], [2.025, 2.393, 11.973], [8.681, 10.113, 12.727], [9.738, 0.863, 8.925], [0.259, 5.655, 12.56], [5.798, 6.813, 7.208], [8.574, 6.077, 10.254], [4.536, 1.378, 9.031], [9.944, 0.983, 7.324], [3.575, 8.362, 7.656], [4.742, 8.718, 14.318], [6.461, 5.6, 6.379], [0.456, 1.585, 13.81], [6.073, 9.755, 7.049], [6.618, 10.757, 15.173], [9.519, 5.755, 8.943], [6.605, 8.215, 6.897], [3.15, 3.108, 7.415], [6.627, 10.364, 8.465], [1.504, 2.949, 9.343], [10.481, 7.232, 7.053], [4.545, 1.843, 22.402], [7.859, 7.546, 15.054], [1.043, 8.564, 23.792], [1.04, 9.818, 22.208], [7.478, 2.74, 15.307], [6.292, 5.98, 22.691], [2.721, 0.435, 20.566], [1.045, 7.092, 22.404], [6.291, 4.605, 24.161], [8.039, 9.82, 22.209], [9.792, 5.981, 22.691], [4.544, 3.312, 23.793], [5.863, 8.445, 17.191], [2.736, 7.107, 19.152], [1.13, 4.152, 20.13], [9.853, 0.478, 20.532], [8.042, 7.095, 22.401], [2.827, 8.395, 20.578], [1.18, 5.691, 18.75], [1.046, 4.567, 22.212], [7.903, 2.982, 18.345], [3.34, 8.876, 18.121], [4.565, 4.345, 20.014], [1.026, 9.716, 20.166], [6.311, 1.718, 18.965], [2.794, 2.165, 24.219], [2.792, 4.606, 24.17], [2.86, 5.666, 20.615], [8.135, 4.322, 20.068], [9.788, 2.166, 24.219], [2.794, 7.416, 24.219], [6.487, 5.722, 20.185], [10.204, 9.258, 16.329], [10.297, 0.583, 15.397], [9.672, 4.453, 15.736], [6.292, 9.856, 24.167], [8.043, 1.848, 22.393], [4.543, 7.095, 22.4], [9.757, 8.474, 20.389], [9.79, 0.73, 22.692], [1.717, 9.194, 16.942], [6.291, 7.414, 24.218], [9.792, 7.416, 24.217], [4.548, 9.819, 22.206], [4.54, 4.568, 22.21], [2.792, 0.73, 22.691], [2.601, 4.364, 16.588], [0.903, 10.796, 18.418], [1.042, 1.843, 22.408], [4.364, 9.834, 19.978], [4.544, 8.564, 23.791], [1.012, 8.195, 18.666], [2.793, 9.857, 24.16], [8.042, 3.314, 23.788], [9.856, 6.984, 18.973], [4.962, 3.456, 18.108], [8.042, 4.572, 22.206], [6.297, 2.163, 24.216], [8.042, 8.565, 23.792], [9.791, 4.608, 24.163], [6.295, 0.728, 22.691], [6.265, 3.168, 20.379], [3.493, 2.289, 14.781], [9.791, 1.635, 18.734], [7.94, 9.477, 20.09], [4.709, 0.692, 18.496], [1.042, 3.316, 23.796], [6.007, 8.496, 19.928], [2.793, 5.978, 22.696], [9.787, 9.857, 24.164], [9.789, 3.11, 20.277], [6.235, 0.439, 20.58], [0.72, 4.813, 16.89], [0.664, 3.219, 18.211], [8.819, 5.287, 18.317], [9.546, 1.653, 16.73], [6.338, 7.032, 18.509], [5.254, 4.293, 14.987], [6.403, 8.814, 15.404], [8.136, 7.934, 18.606], [4.423, 6.038, 18.563], [2.878, 3.244, 19.914], [2.866, 2.038, 17.547], [1.718, 0.431, 15.926], [4.54, 4.962, 16.677], [7.988, 4.126, 16.666], [5.7, 2.192, 13.425], [0.246, 6.813, 13.658], [9.67, 9.583, 13.896], [2.284, 8.496, 15.056], [7.984, 0.448, 18.72], [9.797, 7.719, 15.096], [9.758, 5.722, 20.587], [2.972, 10.814, 13.772]]}, "run_times": ["melt and quench of 2 cells with the learned potential PET-MAD, 64 runs (166 atoms): 2,169 to 5,450 s each on 4 vCPUs (AMD EPYC, Intel Xeon).", "r²SCAN relaxation, 127 runs (166 atoms): 110 to 1,096 s each on 16 vCPUs (AMD EPYC, Intel Xeon).", "HSE06 single point, 4 runs (166 atoms): 696 to 1,161 s each on 16 vCPUs (Intel Xeon)."]}